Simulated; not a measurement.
{"layers_of": "CH", "formula": "CH", "series": "Only the coverage changes.", "face": "D0₂₃-ZrAl₃(110)", "about": "Part of a network of reactions for the thermal atomic layer deposition of ZrAl3 on itself. The slab was cut from the crystal at rev-vdW-DF2's lattice (a = 4.007, c = 17.296 Å), and is 8.6 Å thick, with its lowest 57% of atoms held and Al outermost. In rev-vdW-DF2 it had the lowest surface energy of 26 endings of 5 low-index faces that aren't polar, each in its smallest cell, at chemical potentials midway between those of the film's equilibria with its two neighbouring solids. In rev-vdW-DF2's tests of this slab with Cl, CO and an adatom, a finer k-mesh than the energies' moved an energy of adsorption by up to 0.03 eV (1.9%), a wider cell (where the site was the same) by 0.01 eV (0.7%), and more held layers by 0.05 eV (3.6%), where the percentages are of those energies' mean size. The film is taken to be this form of the crystal, though it may grow in another, or be amorphous.", "method": "Plane-wave PAW DFT in our DFT code. rev-vdW-DF2 made the structures and vibrations, from starts that learned potentials proposed, and r²SCAN+rVV10, optB88-vdW and RPBE are single points on those structures. optB88-vdW is close kin to rev-vdW-DF2, so their agreement shows little. RPBE has no dispersion, so it binds large fragments too weakly, to the slab and to each other. A star marks what is adsorbed. Energies are electronic, with no zero-point energy unless they say so. PET-MAD ran with D3 dispersion. The slab is Al66Zr18, with its lowest 48 atoms held, in a cell of 1.47 nm² by 25 Å, with a dipole correction. Its k-mesh is 2×2 shifted for structures and 3×3 shifted for energies, which are extrapolated from a Gaussian smearing of 0.2 eV. Each energy had a search for lower electronic states. rev-vdW-DF2's also tested for a magnet, and the other methods have spin only where it found one. Each layer is the lowest that was found with every copy whole and touching the slab, and with no atom of the slab over about 1.8 Å from its site. It has to repeat with the cell, so an order that doesn't fit is missed. Copies may not come within bonding distance, of about 1.25 single bonds, except by metal, Si or B atoms, or as bare P. Nothing here tests a layer against breaking up, or against a compound of the film.", "known_errors": ["Against 9 binding energies of H, O and small molecules on Ru, Rh and Ir, derived from measurements, the mean absolute error was 0.33 eV (29% of the mean size) in rev-vdW-DF2, 0.49 (43%) in r²SCAN+rVV10, 0.33 (29%) in optB88-vdW and 0.29 (25%) in RPBE. In rev-vdW-DF2, all of them were too strong. RPBE's error is mostly that of NH₃ and two alkanes, which it binds too weakly or not at all. In rev-vdW-DF2, 7 differences between them of over 0.2 eV (0.61 on average) were 25% off, and 100% had the right sign. So rev-vdW-DF2 missed our pass mark (0.2 eV and 25%, with differences under 50% off and 85% right in sign). Trends between faces are barely tested. No measured case had a halogen, a precursor or a large ligand, or was on Mo or a compound.", "Against the 7 densest layers seen in vacuum on Ru and Rh, the mean absolute error was 0.10 of a layer (17% of the mean size) in rev-vdW-DF2, 0.14 (23%) in r²SCAN+rVV10, 0.10 (17%) in optB88-vdW and 0.08 (14%) in RPBE. Ours end where one more molecule binds by under 30 kT, partly at assumed temperatures, and Cl's and Br's were 56% and 31% too dense in rev-vdW-DF2, though slow sticking may limit the measured ones. Against 2 measured falls of binding with coverage on Ru, the mean absolute error was 0.18 eV (41% of the mean size) in rev-vdW-DF2, 0.15 (34%) in r²SCAN+rVV10, 0.18 (40%) in optB88-vdW and 0.07 (16%) in RPBE. So rev-vdW-DF2 met our pass mark (20% in the layers, and 0.2 eV and 50% in the falls). No measured case was of a large ligand, or on Mo or a compound.", "For 42 random fragments and faces, a search twice as long from another seed differed by 0.010 eV a copy on average over 216 counts (4% of their mean change with coverage), and 0.24 at worst, where no atom of the slab had moved by over 0.8 Å. Where one had, it was 0.037 eV a copy on average over 69 counts (11% of their mean change with coverage), and 0.23 at worst.", "In 54 random cases with no spin in the narrower cells, VASP's r²SCAN+rVV10 gave the changes in a copy's mean energy with coverage within 0.011 eV of this program's on average (2.4% of their mean size), and 0.05 eV at worst."], "search": "At each count the learned potential PET-MAD began 64 to 96 relaxations, of ordered and random arrangements and of changes to the lowest. Another learned potential also ranked the lowest, with short anneals. DFT relaxed up to 4 of each count, and a lower one may exist.", "reaction": "CH4(g) → CH* + 1.5 H2(g)", "how_to_read": "A further copy's energy is the mean for those added since the row before. Structures have z from the clean slab's highest atom. Distances between copies leave out H. Only the last listed copy vibrates, with everything else still, and it needn't be a typical one.", "clean_face_in_rev-vdW-DF2": {"sides_Å": [[12.13, 0.0], [-0.21, 12.12]], "repeats_of_its_smallest_cell": 3, "work_function_eV": 4.21, "highest_atoms_Å": "Zr 9.42 6.63 -1.50; Zr 5.44 2.59 -1.50; Zr 1.26 10.68 -1.50; Zr 10.65 1.44 -1.50; Zr 6.47 9.53 -1.50; Zr 2.50 5.49 -1.50; Al 0.51 3.47 -1.13; Al 8.45 11.56 -1.13; Al 4.48 7.51 -1.12; Al 7.44 4.61 -1.13; Al 3.46 0.57 -1.13; Al 11.41 8.65 -1.13; Al 4.97 5.06 0.00; Al 1.00 1.02 0.00; Al 8.94 9.10 0.00; Al 6.94 7.06 0.00; Al 2.97 3.02 0.00; Al 10.91 11.10 0.00; Al 12.02 6.06 -0.31; Al 8.05 2.02 -0.31; Al 3.87 10.10 -0.31; Al 10.03 4.04 -0.31; Al 5.85 12.12 -0.31; Al 1.88 8.08 -0.31"}, "layers": [{"copies": 1, "per_nm²": 0.7, "each_further_copy_eV": {"rev-vdW-DF2": 1.05, "r²SCAN+rVV10": 1.07, "optB88-vdW": 0.99, "RPBE": 1.43, "range": "0.44 eV, 39% of their mean size (0.08 eV without RPBE)", "signs": "agree"}, "in_rev-vdW-DF2": {"copies_by_their_bonds": {"C to 2 Al and 2 Zr": 1}, "bonds_to_the_slab_Å": {"C–Al": "1.89", "C–Zr": "2.65"}, "mean_bader_charge_e": -1.95, "work_function_eV": 4.21, "largest_move_of_a_slab_atom_Å": 0.4, "the_last_copy's_wavenumbers_cm-1": "122 359 615 716 797 2912", "structure_Å": "C 12.12 0.00 0.50; H 12.12 0.01 1.61"}}, {"copies": 3, "per_nm²": 2.0, "each_further_copy_eV": {"rev-vdW-DF2": 1.45, "r²SCAN+rVV10": 1.62, "optB88-vdW": 1.37, "RPBE": 1.83, "range": "0.46 eV, 29% of their mean size (0.25 eV without RPBE)", "signs": "agree"}, "mean_of_all_copies_eV": {"rev-vdW-DF2": 1.32, "r²SCAN+rVV10": 1.44, "optB88-vdW": 1.24, "RPBE": 1.7}, "in_rev-vdW-DF2": {"copies_by_their_bonds": {"C to 2 Al and 1 Zr": 2, "C to 2 Al and 2 Zr": 1}, "bonds_to_the_slab_Å": {"C–Al": "1.90 to 1.94", "C–Zr": "2.31 to 2.67"}, "to_the_nearest_other_copy_Å": "3.45 to 3.46", "mean_bader_charge_e": -1.87, "work_function_eV": 4.32, "largest_move_of_a_slab_atom_Å": 0.39, "the_last_copy_is_bonded": "C to 2 Al and 1 Zr", "the_last_copy's_wavenumbers_cm-1": "325 483 527 547 679 3009", "structure_Å": "C -0.21 12.12 0.55; H -0.21 12.12 1.66; C 2.26 9.70 0.59; H 1.96 9.99 1.60; C 9.66 2.42 0.58; H 9.97 2.12 1.60"}}, {"copies": 6, "per_nm²": 4.1, "each_further_copy_eV": {"rev-vdW-DF2": 1.3, "r²SCAN+rVV10": 1.39, "optB88-vdW": 1.23, "RPBE": 1.72, "range": "0.49 eV, 35% of their mean size (0.16 eV without RPBE)", "signs": "agree"}, "mean_of_all_copies_eV": {"rev-vdW-DF2": 1.31, "r²SCAN+rVV10": 1.41, "optB88-vdW": 1.24, "RPBE": 1.71}, "in_rev-vdW-DF2": {"copies_by_their_bonds": {"C to 2 Al and 1 Zr": 5, "C to 3 Al and 1 Zr": 1}, "bonds_to_the_slab_Å": {"C–Al": "1.89 to 2.04", "C–Zr": "2.30 to 2.63"}, "to_the_nearest_other_copy_Å": "3.06 to 3.12", "work_function_eV": 4.19, "largest_move_of_a_slab_atom_Å": 0.5, "the_last_copy_is_bonded": "C to 2 Al and 1 Zr", "the_last_copy's_wavenumbers_cm-1": "323 510 574 576 683 3020", "structure_Å": "C 1.48 6.55 0.58; H 1.83 6.23 1.57; C 5.45 10.46 0.59; H 5.77 10.21 1.61; C 7.61 8.21 0.55; H 7.56 8.22 1.65; C 4.55 6.58 0.11; H 4.22 7.06 1.04; C -0.48 12.48 0.66; H -0.54 12.51 1.76; C 9.62 2.44 0.62; H 9.91 2.17 1.64"}}, {"copies": 9, "per_nm²": 6.1, "each_further_copy_eV": {"rev-vdW-DF2": 1.48, "r²SCAN+rVV10": 1.63, "optB88-vdW": 1.44, "RPBE": 1.95, "range": "0.51 eV, 31% of their mean size (0.19 eV without RPBE)", "signs": "agree"}, "mean_of_all_copies_eV": {"rev-vdW-DF2": 1.37, "r²SCAN+rVV10": 1.48, "optB88-vdW": 1.3, "RPBE": 1.79}, "in_rev-vdW-DF2": {"copies_by_their_bonds": {"C to 2 Al and 1 Zr": 4, "C to 3 Al and 1 Zr": 4, "C to 2 Al and 2 Zr": 1}, "bonds_to_the_slab_Å": {"C–Al": "1.90 to 2.11", "C–Zr": "2.22 to 2.64"}, "to_the_nearest_other_copy_Å": "3.01 to 3.43", "work_function_eV": 4.05, "largest_move_of_a_slab_atom_Å": 0.62, "the_last_copy_is_bonded": "C to 3 Al and 1 Zr", "the_last_copy's_wavenumbers_cm-1": "377 480 580 792 841 2913", "structure_Å": "C 1.54 6.22 0.58; H 1.80 5.89 1.60; C 6.68 3.71 0.08; H 7.12 4.01 1.05; C 4.35 1.36 0.08; H 4.04 0.92 1.04; C 2.06 9.82 0.65; H 1.83 10.06 1.70; C 10.66 7.81 0.13; H 11.18 8.09 1.07; C 11.80 12.14 0.46; H 11.74 12.16 1.57; C 5.61 10.52 0.64; H 5.98 10.21 1.63; C 9.74 2.38 0.61; H 10.14 2.05 1.58; C 8.58 10.53 0.15; H 8.25 11.07 1.05"}}, {"copies": 12, "per_nm²": 8.2, "each_further_copy_eV": {"rev-vdW-DF2": 1.6, "r²SCAN+rVV10": 1.71, "optB88-vdW": 1.52, "RPBE": 2.07, "range": "0.55 eV, 32% of their mean size (0.19 eV without RPBE)", "signs": "agree"}, "mean_of_all_copies_eV": {"rev-vdW-DF2": 1.43, "r²SCAN+rVV10": 1.54, "optB88-vdW": 1.36, "RPBE": 1.86}, "in_rev-vdW-DF2": {"copies_by_their_bonds": {"C to 3 Al and 1 Zr": 6, "C to 2 Al and 1 Zr": 5, "C to 2 Al and 2 Zr": 1}, "bonds_to_the_slab_Å": {"C–Al": "1.88 to 2.11", "C–Zr": "2.27 to 2.64"}, "to_the_nearest_other_copy_Å": "2.92 to 3.55", "work_function_eV": 3.96, "largest_move_of_a_slab_atom_Å": 0.79, "the_last_copy_is_bonded": "C to 2 Al and 1 Zr", "the_last_copy's_wavenumbers_cm-1": "273 473 603 660 712 2983", "structure_Å": "C 3.53 1.34 0.21; H 4.02 0.98 1.13; C 9.51 2.30 0.64; H 9.70 2.08 1.70; C 0.57 2.37 0.20; H 0.11 2.81 1.11; C 10.44 8.59 0.14; H 10.84 8.09 1.04; C 9.49 11.55 0.16; H 9.03 12.00 1.05; C 5.36 10.61 0.63; H 5.69 10.27 1.61; C 3.96 4.38 0.41; H 3.94 4.37 1.53; C 1.80 6.53 0.62; H 2.11 6.30 1.64; C 10.45 5.70 0.65; H 10.20 5.95 1.69; C 5.15 7.67 0.08; H 4.50 7.96 0.93; C 7.45 5.73 0.23; H 7.80 5.13 1.09; C 13.20 -1.16 0.81; H 13.63 -1.62 1.71"}}, {"copies": 15, "per_nm²": 10.2, "mean_of_all_copies_eV": {"rev-vdW-DF2": 1.54, "r²SCAN+rVV10": 1.64, "optB88-vdW": 1.46, "RPBE": 1.96}, "in_rev-vdW-DF2": {"copies_by_their_bonds": {"C to 2 Al and 1 Zr": 6, "C to 3 Al and 1 Zr": 6, "C to 2 Al and 2 Zr": 2, "C to 2 Al": 1}, "bonds_to_the_slab_Å": {"C–Al": "1.87 to 2.07", "C–Zr": "2.22 to 2.83"}, "to_the_nearest_other_copy_Å": "2.94 to 3.39", "mean_bader_charge_e": -1.99, "work_function_eV": 4.28, "largest_move_of_a_slab_atom_Å": 1.1, "the_last_copy_is_bonded": "C to 2 Al and 1 Zr", "the_last_copy's_wavenumbers_cm-1": "420 535 604 607 693 2993", "structure_Å": "C 9.93 2.28 0.59; H 10.19 2.10 1.65; C 4.48 6.74 0.17; H 4.23 7.46 0.97; C 3.76 4.26 2.39; H 3.12 4.88 3.03; C 3.51 1.45 0.19; H 3.80 0.73 0.98; C 8.62 10.90 0.25; H 8.11 11.36 1.12; C 5.61 10.27 0.64; H 5.84 10.12 1.71; C 1.47 6.50 0.77; H 1.58 6.38 1.86; C 1.31 3.53 0.16; H 0.58 3.78 0.95; C 11.20 9.28 0.27; H 11.74 8.86 1.13; C 0.11 0.29 0.37; H 0.13 0.39 1.48; C 2.10 9.95 0.66; H 1.88 10.13 1.72; C 7.82 7.77 0.38; H 7.78 7.67 1.50; C 10.14 5.82 0.60; H 9.89 5.99 1.66; C 6.53 4.51 0.17; H 7.26 4.22 0.95; C 6.44 1.62 0.71; H 6.24 1.83 1.77"}}, {"copies": 18, "per_nm²": 12.2, "mean_of_all_copies_eV": {"rev-vdW-DF2": 1.77, "r²SCAN+rVV10": 1.9, "optB88-vdW": 1.7, "RPBE": 2.25}, "in_rev-vdW-DF2": {"copies_by_their_bonds": {"C to 3 Al and 1 Zr": 10, "C to 2 Al": 3, "C to 3 Al and 1 Zr; H to 1 Zr": 2, "C to 2 Al and 1 Zr": 2, "C to 4 Al and 1 Zr; H to 1 Al": 1}, "bonds_to_the_slab_Å": {"C–Al": "1.87 to 2.21", "C–Zr": "2.18 to 2.62", "H–Al": "2.02", "H–Zr": "2.14 to 2.34"}, "to_the_nearest_other_copy_Å": "2.77 to 3.28", "mean_bader_charge_e": -2.05, "work_function_eV": 4.42, "largest_move_of_a_slab_atom_Å": 1.58, "the_last_copy_is_bonded": "C to 2 Al and 1 Zr", "the_last_copy's_wavenumbers_cm-1": "306 525 550 658 741 3012", "structure_Å": "C 10.13 7.30 0.19; H 10.71 7.57 1.10; C 6.06 3.36 0.33; H 6.70 3.86 1.08; C 2.21 11.15 0.21; H 2.77 11.74 0.96; C 0.73 6.09 -0.65; H 1.18 5.36 0.10; C 8.65 1.61 -0.25; H 9.31 1.24 0.59; C 4.91 9.51 -0.01; H 5.56 9.02 0.76; C 11.11 3.61 0.10; H 11.43 3.20 1.09; C 6.47 0.09 1.76; H 7.05 -0.40 2.55; C 2.22 8.12 1.71; H 2.66 7.35 2.35; C 4.38 1.02 -0.10; H 4.25 1.07 1.01; C -0.18 9.39 0.00; H -0.20 9.28 1.10; C 8.13 5.20 -0.01; H 8.28 5.15 1.09; C 4.68 6.32 0.05; H 4.20 6.84 0.92; C 1.08 1.68 -0.64; H 0.56 2.23 0.17; C 8.51 10.37 0.05; H 8.12 10.91 0.95; C 7.25 7.79 1.74; H 6.57 8.40 2.36; C 2.65 4.08 0.75; H 1.91 4.26 1.55; C 11.14 0.26 0.96; H 10.57 0.52 1.86"}}], "denser_layers": "With 19 copies PET-MAD's relaxations left no such layer: two copies came within bonding distance (31 starts); one of the slab's atoms left its site (1 start). DFT didn't try that count. So the last row is where the search ended, and a real layer may saturate before or after it.", "unevenness": "In rev-vdW-DF2 these counts lie above patches of a thinner and a denser layer: 3 (0.17 eV a cell). Either the copies gather into islands, or the denser layer rebuilds the face, or the cell or the search missed a lower arrangement.", "lower_structures": ["In rev-vdW-DF2, with 18 in the cell, a start in which one of the slab's atoms left its site ended 2.06 eV a cell lower, so that layer is at best metastable."], "whether_the_methods_agree_on_further_copies": {"margin_eV": 0.05, "on_each_member's_sign": {"agree": 5, "disagree": 0}, "on_each_pair's_order": {"agree": 9, "disagree": 0, "too_close_to_tell": 1}}, "doubts": ["Some of these results are doubtful; see the notes after them."], "notes_on_the_results": {"doubts": ["With 15, 18 in the cell, atoms of the slab move by up to 1.6 Å, which the listed structures don't show. So those energies include a lifting of atoms or a rebuilding of the face, which wasn't searched for itself. They can lie several eV a cell above the lowest, so no further copy's energy is listed between such a row and the next."]}, "run_times": ["a search for a fragment's layers with the learned potential PET-MAD (126 atoms): 4,801 s on 16 vCPUs (Intel Xeon).", "anneals by molecular dynamics, and relaxations with a learned potential, and not DFT, 7 runs (86 to 120 atoms): 93 to 142 s each on one shared H100.", "relaxations with a learned potential, and not DFT, 7 runs (86 to 120 atoms): 1 to 2 s each on one shared H100.", "rev-vdW-DF2 relaxation of a slab in our DFT code, 28 runs (84 to 120 atoms): 34 to 457 s each on 16 vCPUs (AMD EPYC, Intel Xeon).", "rev-vdW-DF2 single point on a slab in our DFT code, with a search for lower electronic states, 9 runs (84 to 120 atoms): 63 to 752 s each on 16 vCPUs (AMD EPYC, Intel Xeon).", "r²SCAN+rVV10 single point on a slab in our DFT code, with a search for lower electronic states, 8 runs (84 to 120 atoms): 99 to 426 s each on 16 vCPUs (AMD EPYC, Intel Xeon).", "optB88-vdW single point on a slab in our DFT code, with a search for lower electronic states, 8 runs (84 to 120 atoms): 50 to 92 s each on 16 vCPUs (AMD EPYC, Intel Xeon).", "RPBE single point on a slab in our DFT code, with a search for lower electronic states, 8 runs (84 to 120 atoms): 27 to 69 s each on 16 vCPUs (AMD EPYC, Intel Xeon).", "rev-vdW-DF2 force constants of an adsorbate by finite differences in our DFT code, 7 runs (86 to 120 atoms): 148 to 551 s each on 16 vCPUs (AMD EPYC, Intel Xeon)."]}